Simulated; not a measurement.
{"formula": "W3B", "space_group": "Cmcm", "property": "surface energy and work function", "of": {"face": "(0 1 0)", "termination": "B, with 2 W at 0.92 Å beneath it as cut"}, "method": {"name": "r²SCAN on a slab", "program": "dft", "known_error": "In our r²SCAN tests, work functions were 0.2 eV too low on average and up to 0.7 (37 faces of 16 crystals), and five elements' mean surface energies within 21% of measurement; compounds' are untested."}, "notes": ["The surface stress is rough: in our test on one face of a metal, it went from 0.8 to 1.9 N/m with the mesh and the thickness.", "The cut parts a slightly buckled plane of atoms, and a face that ends in the whole plane can have very different values.", "The cut breaks 34.7 W–B (2.38 to 2.49 Å) and 34.7 W–W (2.64 to 3.07 Å) bonds per nm², for the two new faces together.", "The slab is bare and stoichiometric. A learned potential (PET-OMat) chose its cut and starting positions, from which r²SCAN relaxed it. A reconstruction may have been missed, and no other thickness was tried.", "The values leave out spin–orbit coupling."], "structure": {"cell": {"a": 3.122, "b": 9.219, "c": 7.377}, "sites": [["W", "4c", 0, 0.0607, 0.25], ["W", "8f", 0, 0.356, 0.0573], ["B", "4c", 0, 0.7559, 0.25]], "relaxed_in": "r²SCAN", "starting_structure": "a calculated one from the Alexandria database", "slab": {"atoms": 24, "thickness_A": 13.8, "surface_cell": {"a": 3.12, "b": 7.38, "gamma": 90.0}}}, "values": {"surface_energy_J_per_m2": 3.09, "work_function_eV": 4.74, "tensile_surface_stress_averaged_over_directions_N_per_m": 3.7, "outer_atoms_move_out_from_slab_middle_A": {"B": -0.59}}, "ground_state": {"method": "r²SCAN", "program": "dft", "energy_above_hull_meV_per_atom": 77, "magnetic_order": "none"}, "run_times": {"this_property": ["The learned potential PET-OMat, first guess at the structure, which DFT may not use (8 atoms): 9 s on 4 vCPUs (Intel Xeon).", "The learned potential PET-OMat, screening and relaxations of candidate slabs, 3 runs (at most 112 atoms): from 26 s (1 face) to 3.4 min (13 faces) on 16 vCPUs, summing to 4.4 min.", "r²SCAN relaxation in a fixed cell (24 atoms, 60 k-points, cell with vacuum, 5 steps): 63 s on 4 vCPUs (AMD EPYC).", "r²SCAN single point, 2 runs: 39 s (8 atoms, 2,160 k-points) and 83 s (24 atoms, 144 k-points, cell with vacuum) on 4 vCPUs.", "r²SCAN relaxation in a fixed cell, 2 runs (cell with vacuum): 56 s (16 atoms, 144 k-points, 7 steps) and 75 s (56 atoms, 20 k-points, 9 steps) on 16 vCPUs (Intel Xeon).", "r²SCAN single point, 4 runs: from 17 s (8 atoms, 2,916 k-points) to 49 s (56 atoms, 48 k-points, cell with vacuum) on 16 vCPUs, summing to 2.1 min.", "Together these used 2.5 vCPU-hours.", "These runs were for 3 cuts of its faces together."]}}